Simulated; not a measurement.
{"formula": "Na2Hg2IrO6", "space_group": "C2/m", "property": "effective masses", "method": {"name": "r²SCAN without spin–orbit coupling or phonons, as the bare bands' conductivity masses, averaged over each edge's carriers at 300 K", "program": "The DFT code and BoltzTraP2 26.3.1"}, "notes": ["A carrier's mass is the harmonic mean over directions.", "The distance to the next band is the least at one k-point, among the states within 0.1 eV of the edge.", "The masses are averaged over magnetic domains.", "Spin–orbit coupling on its heavy atoms can change the masses markedly.", "The moments are held in their order, which a real crystal may have lost at 300 K. Another order, even of nearly the same energy, can halve or double a heavy mass.", "The remaining notes are on the crystal's structure and ground state.", "With spin–orbit coupling a gap in r²SCAN is usually too narrow, so it needn't be nearer the real one than the gap without.", "The magnetic orders were compared without spin–orbit coupling, which is strong on Ir, and can change which is lowest.", "r²SCAN can choose the wrong magnetic order, or give one to a crystal that really has none."], "caution": "Some of these results are doubtful; see the notes after them.", "structure": {"cell": {"a": 5.775, "b": 9.942, "c": 5.861, "beta": 92.13}, "sites": [["Na", "4g", 0, 0.3393, 0], ["Hg", "4h", 0, 0.1539, 0.5], ["Ir", "2a", 0, 0, 0], ["O", "4i", 0.2578, 0, 0.8179], ["O", "8j", 0.1435, 0.1439, 0.1918]], "relaxed_in": "r²SCAN", "starting_structure": "a calculated one from the Alexandria database"}, "values": {"electron_mass_mₑ": 13, "electron_masses_by_direction_mₑ": {"at 16° from c": 8.4, "along b": 12, "at 16° from the normal to the bc plane": 31}, "electron_density_of_states_mass_mₑ": 13, "effective_density_of_conduction_states_at_300_K_per_cm3": 1.1e+21, "distance_to_the_next_conduction_band_of_its_spin_eV": 0.32, "hole_mass_mₑ": 14, "hole_masses_by_direction_mₑ": {"at 7° from the normal to the ab plane": 11, "along b": 14, "at 7° from a": 19}, "hole_density_of_states_mass_mₑ": 14, "effective_density_of_valence_states_at_300_K_per_cm3": 1.3e+21, "distance_to_the_next_valence_band_of_its_spin_eV": 0.0}, "ground_state": {"method": "r²SCAN", "program": "dft", "energy_above_hull_meV_per_atom": 26, "magnetic_order": "antiferromagnetic"}, "notes_on_the_results": {"notes": ["HSE06 puts a band edge in another valley, so the masses may differ from these.", "The gap of these bands, 0.84 eV, is well under HSE06's, 2.04, so their edges may be other states than the real ones, or have other shapes.", "The magnetic cell is twice as large as the crystal's primitive cell. That folds the bands, so the next band can be the same one, brought from another wavevector.", "The remaining notes are on the crystal's structure and ground state.", "Without a U, the gap in r²SCAN of a compound with moments on an open d shell can be several times too narrow."], "on_the_method": {"known_error": "We have no test on magnets or on bands as narrow as its electrons' and holes', whose masses depend strongly on the functional, and whose real carriers often hop as small polarons."}}, "run_times": {"this_property": ["r²SCAN single point with band energies, 4 runs (22 atoms, 120 k-points, spin-polarised): from 47 s (bands at 85 k-points) to 2.1 min (bands at 320 k-points) on 16 vCPUs (Intel Xeon), summing to 6.5 min.", "BoltzTraP2, band interpolation and Boltzmann transport (22 atoms, 10 bands, 341 irreducible k-points): 5 s on 4 vCPUs (Intel Xeon).", "Together these used 1.7 vCPU-hours."]}}